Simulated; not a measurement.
{"formula": "Ag3ZrCl7", "space_group": "Cm", "property": "electric field gradients and quadrupole couplings", "method": {"name": "r²SCAN+rVV10", "program": "dft", "known_error": "In our tests on 74 crystals, 83 quadrupole couplings of various elements lay typically 10% from the measured ones, and within 25% four times in five, though small ones can be far off."}, "notes": ["The gradients are for atoms at rest. Vzz is the tensor's principal value of largest size. A coupling is the size of eQVzz/h, for the isotope's tabulated quadrupole moment Q (Stone, IAEA, INDC(NDS)-0833, 2021). A site's number counts its element's sites in the structure's order.", "The remaining notes are on the crystal's structure and ground state.", "r²SCAN+rVV10 puts Cu's and Ag's filled d levels too high, so such a compound's gap is typically 1 to 2 eV too narrow, and can close."], "caution": "Some of these results are doubtful; see the notes after them.", "structure": {"cell": {"a": 13.196, "b": 7.222, "c": 7.892, "beta": 131.2}, "sites": [["Ag", "2a", 0, 0, 0], ["Ag", "4b", 0.0753, 0.2011, 0.6285], ["Zr", "2a", 0.6637, 0, 0.3327], ["Cl", "2a", 0.1713, 0, 0.9596], ["Cl", "2a", 0.7298, 0, 0.7267], ["Cl", "2a", 0.5845, 0, 0.963], ["Cl", "4b", 0.325, 0.2514, 0.4797], ["Cl", "4b", 0.4896, 0.24, 1.2297]], "relaxed_in": "r²SCAN+rVV10", "starting_structure": "a calculated one from the Alexandria database"}, "values": {"sites": {"Ag1": {"Vzz_1e21_V_per_m2": -8.54, "asymmetry": 0.1}, "Ag2": {"Vzz_1e21_V_per_m2": -8.63, "asymmetry": 0.88}, "Zr": {"Vzz_1e21_V_per_m2": 1.71, "asymmetry": 0.04, "isotope": "91Zr", "quadrupole_coupling_size_MHz": 7.26, "highest_NQR_line_MHz": 2.18}, "Cl1": {"Vzz_1e21_V_per_m2": 9.03, "asymmetry": 0.36, "Vzz_axis": "at 50° to its shortest bond (to Ag)", "isotope": "35Cl", "quadrupole_coupling_size_MHz": 17.8, "highest_NQR_line_MHz": 9.1}, "Cl2": {"Vzz_1e21_V_per_m2": -2.0, "asymmetry": 0.78, "Vzz_axis": "along b", "isotope": "35Cl", "quadrupole_coupling_size_MHz": 3.96, "highest_NQR_line_MHz": 2.17}, "Cl3": {"Vzz_1e21_V_per_m2": 4.4, "asymmetry": 0.26, "Vzz_axis": "towards a neighbouring Zr", "isotope": "35Cl", "quadrupole_coupling_size_MHz": 8.7, "highest_NQR_line_MHz": 4.4}, "Cl4": {"Vzz_1e21_V_per_m2": 6.21, "asymmetry": 0.52, "Vzz_axis": "at 24° to its shortest bond (to Zr)", "isotope": "35Cl", "quadrupole_coupling_size_MHz": 12.3, "highest_NQR_line_MHz": 6.4}, "Cl5": {"Vzz_1e21_V_per_m2": -6.45, "asymmetry": 0.13, "Vzz_axis": "at 77° to its shortest bond (to Zr)", "isotope": "35Cl", "quadrupole_coupling_size_MHz": 12.7, "highest_NQR_line_MHz": 6.39}}}, "ground_state": {"method": "r²SCAN+rVV10", "program": "dft", "energy_above_hull_meV_per_atom": 49, "magnetic_order": "none"}, "notes_on_the_results": {"notes": ["By Löwdin's projections, Cl1's p orbital along the axis of Vzz holds 1.77 electrons, and the two across it 1.89 each on average; Cl4's p orbital along the axis of Vzz holds 1.74 electrons, and the two across it 1.85 each on average; Cl5's p orbital along the axis of Vzz holds 1.89 electrons, and the two across it 1.80 each on average. These counts move charge from anions to cations, so they compare only between sites with like neighbours, and to about 0.03 electron. In our tests an imbalance of under 0.2 electron followed the gradient poorly.", "Where the asymmetry is near 1, Vzz's sign and axis say little.", "The remaining notes are on the crystal's structure and ground state.", "The crystal's relaxation moved far from the starting structure."]}, "run_times": {"this_property": ["r²SCAN+rVV10 single point with electric field gradients (11 atoms, 144 k-points): 21 s on 16 vCPUs (Intel Xeon).", "r²SCAN+rVV10 single point (11 atoms, 144 k-points): 13 s on 16 vCPUs (Intel Xeon).", "Together these used 9.1 vCPU-minutes."]}}